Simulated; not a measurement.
{"formula": "HfFePdAl", "space_group": "F-43m", "property": "relaxed structure and formation energy", "method": {"name": "r²SCAN", "program": "dft", "known_error": "On magnetic metals in our tests, it missed measured formation enthalpies by 0.08 eV per atom and volumes by 2% on average. Its competing phases and elements may have used any of our builds. Put on one zero, their energies agreed within 0.13 meV per atom in nine of ten, but about one magnetic run in fifty ended in another state."}, "notes": ["A learned potential took the relaxation's first steps, and DFT finished it. No distortion of lower symmetry was looked for, except any that an order of spins or orbitals brings, so the crystal may be unstable against one.", "The values with spin–orbit coupling rest on a further run, with no atom moved and the spins started along c. All the others leave it out.", "The hull is built from a list of measured and predicted phases of these elements, in the same method. Most of those were relaxed by a learned potential and then loosely by DFT, which in a few left the potential's cell as it was.", "In our tests the cohesive energies of 22 transition metals missed by 0.4 eV per atom on average, and a compound carries its elements' errors in proportion.", "The states at the Fermi level are averaged over about 0.1 eV.", "Our list of phases has no other structure of this formula, so none was compared.", "r²SCAN puts the magnetic metals Cr, Fe and Co too low in energy beside many of their compounds, so one that has been made can seem unstable, most of all where that element is among its competing phases. In our tests, the formation energies of CoSb, Co₂P, Zr₂Co, HfCo₂, FeGe, FeSi and Cr₃Si lay about 0.1 to 0.2 eV per atom above measured ones, but those of Pt's alloys with Cr or Fe (CrPt₃, FePt, FePt₃ and Fe₃Pt) lay about as far below.", "r²SCAN can give a metal moments that are too large, or that the real one lacks, and can choose the wrong order."], "caution": "Some of these results are doubtful; see the notes after them.", "values": {"formation_energy_eV_per_atom": -0.515, "energy_above_hull_meV_per_atom": 101, "cohesive_energy_eV_per_atom": 5.19, "band_gap_eV": 0.0, "states_at_fermi_level_per_eV_per_atom": 0.46, "unenhanced_sommerfeld_coefficient_mJ_per_K2_per_mol_of_atoms": 1.08, "density_g_per_cm3": 10.03, "volume_Å3_per_atom": 15.23, "magnetic_order": "antiferromagnetic", "kind_of_order_is_decided_in_this_method": true, "net_moment_μB_per_formula_unit": 0.0, "formation_energy_with_spin_orbit_eV_per_atom": -0.518, "band_gap_with_spin_orbit_eV": 0.0, "states_at_fermi_level_with_spin_orbit_per_eV_per_atom": 0.46, "dimensions_of_bonding": 3, "is_polar": false, "nearest_neighbours_Å": {"Fe–Al": 2.7, "Hf–Fe": 2.7, "Pd–Al": 2.7}, "neighbours": {"Hf": "4 Fe at 2.70 Å, 4 Pd at 2.70 Å and 6 Al at 3.12 Å", "Fe": "4 Al at 2.70 Å, 4 Hf at 2.70 Å and 6 Pd at 3.12 Å", "Pd": "4 Al at 2.70 Å, 4 Hf at 2.70 Å and 6 Fe at 3.12 Å", "Al": "4 Fe at 2.70 Å, 4 Pd at 2.70 Å and 6 Hf at 3.12 Å"}, "lowest_mixture_of_other_formulas": [{"formula": "HfFe2", "space_group": "Fd-3m", "share_of_atoms": 0.375, "formation_energy_eV_per_atom": -0.256, "structure_is_from": "the Materials Project"}, {"formula": "HfPdAl", "space_group": "P-62c", "share_of_atoms": 0.375, "formation_energy_eV_per_atom": -0.77, "structure_is_by_analogy": true}, {"formula": "PdAl", "space_group": "P2_13", "share_of_atoms": 0.25, "formation_energy_eV_per_atom": -0.926, "structure_is_from": "the Materials Project"}], "energy_above_that_mixture_meV_per_atom": 101}, "structure": {"cell": {"a": 6.245}, "sites": [["Hf", "4a", 0, 0, 0], ["Fe", "4c", 0.25, 0.25, 0.25], ["Pd", "4d", 0.75, 0.75, 0.75], ["Al", "4b", 0.5, 0.5, 0.5]], "relaxed_in": "r²SCAN", "before_relaxation": {"source": "a calculated one from the Open Quantum Materials Database", "space_group": "F-43m", "cell": {"a": 6.241}, "sites": [["Hf", "4a", 0, 0, 0], ["Fe", "4c", 0.25, 0.25, 0.25], ["Pd", "4d", 0.75, 0.75, 0.75], ["Al", "4b", 0.5, 0.5, 0.5]]}}, "notes_on_the_results": {"notes": ["The formation energy is relative to hcp Hf, ferromagnetic bcc Fe, fcc Pd (ferromagnetic in r²SCAN, unlike the real metal; the moments lower that metal by about 10 meV per Pd atom) and fcc Al.", "In its magnetic order, a distortion strains the crystal by up to 0.2%, which is averaged out in the structure that is given."]}, "run_times": {"relaxation_and_ground_state": ["The learned potential PET-OMat, first guess at the structure, which DFT may not use (4 atoms): 10 s on 4 vCPUs (AMD EPYC).", "r²SCAN single point, 12 runs: from 6 s (4 atoms, 6×6×6 k-mesh, spin-polarised) to 56 s (8 atoms, 720 k-points, spin-polarised) on 4 vCPUs (Intel Xeon), summing to 4.0 min.", "r²SCAN relaxation, 3 runs (4 atoms, spin-polarised): from 14 s (9×9×9 k-mesh, 5 steps) to 17 s (8×8×8 k-mesh, 6 steps) on 4 vCPUs (Intel Xeon), summing to 45 s.", "r²SCAN relaxation, 4 runs (spin-polarised): from 7 s to 15 s (both of those: 4 atoms, 15×15×15 k-mesh, 4 steps) on 16 vCPUs (AMD EPYC), summing to 40 s.", "r²SCAN single point with band energies (8 atoms, 720 k-points, bands at 186 k-points, spin-polarised): 15 s on 16 vCPUs (AMD EPYC).", "r²SCAN single point with density of states (8 atoms, 245 k-points, 1,960-point k-mesh for the density of states, spin-polarised): 19 s on 16 vCPUs (Intel Xeon).", "r²SCAN+SOC single point with density of states (8 atoms, 245 k-points, 1,960-point k-mesh for the density of states): 37 s on 16 vCPUs (Intel Xeon).", "Together these used 49 vCPU-minutes."]}}